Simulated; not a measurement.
{"formula": "TlAgSn2Cl6", "space_group": "P1", "property": "spin–orbit splittings at the band edges", "method": {"name": "r²SCAN with spin–orbit coupling", "program": "dft", "known_error": "In our tests on 11 semiconductors with no atom heavier than tellurium, r²SCAN's split-off energies were typically 5% under the measured ones (in Carrier and Wei, arXiv:cond-mat/0403409), while its gaps are usually too narrow, and its spin splittings have had only one test against measurement (Sakano et al., arXiv:1205.3005)."}, "notes": ["The bands, and so the gap, were made self-consistent with spin–orbit coupling, with no atom moved.", "Coordinates of k are in the reciprocal axes of the conventional cell.", "The remaining notes are on the crystal's structure and ground state.", "r²SCAN+rVV10 puts Cu's and Ag's filled d levels too high, so such a compound's gap is typically 1 to 2 eV too narrow, and can close.", "With spin–orbit coupling a gap in r²SCAN+rVV10 is usually too narrow, so it needn't be nearer the real one than the gap without."], "caution": "The crystal's structure or ground state is in some doubt; see the notes after the results.", "values": {"r²SCAN_gap_without_the_coupling_eV": 2.97, "r²SCAN_gap_with_the_coupling_eV": 2.81, "valence_top_at": "near k = (0.48, 0.5, −0.02)", "conduction_bottom_at": "near k = (0.47, 0.59, 0.16)", "valence_spin_splitting_meV": 4, "valence_spin_splitting_coefficient_α_eV_Å": 0.1, "conduction_spin_splitting_meV": 98}, "structure": {"cell": {"a": 6.41, "b": 6.525, "c": 7.815, "alpha": 70.57, "beta": 70.29, "gamma": 69.08}, "sites": [["Tl", "1a", 0, 0, 0], ["Ag", "1a", 0.5749, 0.401, 0.5112], ["Sn", "1a", 0.2526, 0.3095, 0.2295], ["Sn", "1a", 0.7764, 0.734, 0.7037], ["Cl", "1a", 0.2585, 0.6521, 0.3176], ["Cl", "1a", 0.5296, 0.0402, 0.8738], ["Cl", "1a", 0.4045, 0.6139, 0.7875], ["Cl", "1a", 0.6553, 0.004, 0.4069], ["Cl", "1a", 0.8639, 0.5244, 0.1382], ["Cl", "1a", 1.0101, 0.1991, 0.5653]], "relaxed_in": "r²SCAN+rVV10", "starting_structure": "a calculated one from the Alexandria database"}, "ground_state": {"method": "r²SCAN+rVV10", "program": "dft", "energy_above_hull_meV_per_atom": 55, "magnetic_order": "none"}, "notes_on_the_results": {"notes": ["Without the coupling, neither edge is a threefold level that lies clear of the other bands, so no split-off energy is given.", "Spins at the valence edge: the band's two branches lie 4.5 meV apart. The edge lies 0.025 Å⁻¹ from the zone-boundary point k = (0.5, 0.5, 0), where time reversal makes them meet, and under 1 meV higher than the band there. Near that point they part by 2αk, with a linear coefficient α of 0.10 eV Å roughly along [1 0 1] and next to nothing across it. The spins keep mostly to one axis, roughly along [2 3 −2]. Their component along it makes up 96% of their squared length, with each direction of k weighted by its splitting squared. Rashba's pattern makes up 55% of the spins' squared length, with the same weights.", "Spins at the conduction edge: the band's two branches lie 98 meV apart. The edge lies 0.169 Å⁻¹ from the zone-boundary point k = (0.5, 0.5, 0), where time reversal makes them meet, and 54 meV lower than the band there. The mean of the two branches is lower at the edge too, and without the coupling the edge already lies 0.12 Å⁻¹ from that point. So it has been moved by something besides the splitting, and no linear coefficient describes it. Close to that point the band's branches part by 2αk, with α of 0.42 eV Å roughly along [1 −2 −1], 0.24 roughly along [1 0 0], and next to nothing at right angles to both, which doesn't count as the edge's.", "The remaining notes are on the crystal's structure and ground state.", "The crystal's relaxation moved far from the starting structure."]}, "run_times": {"this_property": ["r²SCAN single point (10 atoms, 36 k-points): 17 s on 4 vCPUs (Intel Xeon).", "r²SCAN single point (10 atoms, 168 k-points): 17 s on 16 vCPUs (Intel Xeon).", "r²SCAN single point with band energies (10 atoms, 36 k-points, bands at 155 k-points): 22 s on 16 vCPUs (Intel Xeon).", "r²SCAN single point with band energies, 2 runs (10 atoms, 36 k-points): 24 s (bands at 30 k-points) and 37 s (bands at 53 k-points) on 4 vCPUs (Intel Xeon).", "r²SCAN+SOC single point with band energies (10 atoms, 36 k-points, with a search for the band edges over many further k-points): 75 s on 16 vCPUs (Intel Xeon).", "Together these used 36 vCPU-minutes."]}}